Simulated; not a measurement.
{"formula": "CaLa2HfAs4", "space_group": "P2/m", "property": "plasma frequency and Fermi velocity", "method": {"name": "r²SCAN+rVV10", "program": "The DFT code and BoltzTraP2 26.3.1", "known_error": "In our tests on 28 metals, its plasma frequencies missed the measured ones by 13% in the median and were mostly too high, most of all in the magnets Fe and FeSn, at 1.7 and 2.6 times the measured."}, "notes": ["BoltzTraP2 interpolated the bands from 15520 irreducible k-points. The sums over the Fermi surface are at 300 K, without spin–orbit coupling. The plasma frequency is Drude's, unscreened. All electrons are taken to have one mean free path λ, which isn't calculated. Correlations that make electrons heavier are left out."], "values": {"plasma_frequency_eV": 1.57, "rms_fermi_velocity_1e5_m_per_s": 4.49, "resistivity_times_mean_free_path_1e-16_ohm_m2": 93.1, "lowest_plasma_frequency_eV": 1.46, "highest_plasma_frequency_eV": 1.63, "resistivity_times_mean_free_path_along_best_axis_1e-16_ohm_m2": 88.0, "resistivity_times_mean_free_path_along_worst_axis_1e-16_ohm_m2": 105}, "structure": {"cell": {"a": 7.159, "b": 4.17, "c": 7.276, "beta": 109.19}, "sites": [["Ca", "1a", 0, 0, 0], ["La", "1e", 0.5, 0.5, 0], ["La", "1g", 0.5, 0, 0.5], ["Hf", "1f", 0, 0.5, 0.5], ["As", "2m", 0.2231, 0, 0.7293], ["As", "2n", 0.231, 0.5, 0.2599]], "relaxed_in": "r²SCAN+rVV10", "starting_structure": "a calculated one from the Alexandria database"}, "ground_state": {"method": "r²SCAN+rVV10", "program": "dft", "energy_above_hull_meV_per_atom": 76, "magnetic_order": "none"}, "notes_on_the_results": {"notes": ["The plasma frequency is 1.46 eV at 16° from c and 1.63 across that direction, with a root mean square of 1.57. On their own k-mesh, these sums have 0.12 states per eV and atom at the Fermi level.", "The resistivity times λ is 88.0 × 10⁻¹⁶ Ω m² at 16° from the normal to the bc plane, 88.3 along b and 105 at 16° from c, with a harmonic mean of 93.1."]}, "run_times": {"this_property": ["r²SCAN+rVV10 single point with band energies, 19 runs (8 atoms, 240 k-points): from 14 s (bands at 110 k-points) to 59 s (bands at 2,132 k-points) on 16 vCPUs, summing to 11 min.", "BoltzTraP2, band interpolation and Boltzmann transport, 4 runs (8 atoms, 5 bands): from 3 s (110 irreducible k-points) to 23 s (2,132 irreducible k-points) on 4 vCPUs (AMD EPYC), summing to 33 s.", "BoltzTraP2, band interpolation and Boltzmann transport, 2 runs (8 atoms, 5 bands): 82 s (5,590 irreducible k-points) and 15 min (15,520 irreducible k-points) on 32 vCPUs.", "Together these used 12 vCPU-hours."]}}